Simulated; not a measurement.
{"property": "formation energy and charge levels of a defect in a 2D semiconductor or insulator", "host": "monolayer MoS₂ (2H)", "formula": "MoS2", "defect": "an adatom of W", "symbol": "W_ad", "series": ["Adatoms on monolayer MoS₂, with what is put in changing", "Monolayers with W as an adatom, with the host changing"], "method": "Plane-wave PAW DFT in our DFT code, on a free-standing monolayer that repeats only in its plane, with no symmetry and no vibrations. r²SCAN+rVV10 made 169 rough relaxations in a cell of 48 sites at one k-point, from different sites, remade bonds, random moves and net spins, and from the lowest neutral shapes among 120 relaxations in the learned potential PET-MAD and in another. r²SCAN+rVV10 relaxed the lowest few at each charge in the main cell of 108 sites at Γ, and HSE06, which has no dispersion here, relaxed the lowest few of those, and each charge's shape at the next. r²SCAN+rVV10 also tried HSE06's lowest. rev-vdW-DF2 relaxed only r²SCAN+rVV10's lowest, or failing that HSE06's. Each of these three functionals has its own lattice, which is held. Forces were brought under 0.025 eV/Å. The charges from −2 to +2 were tried. The screened hybrid is a single point on HSE06's structure. It is r²SCAN with a share of exact exchange that follows the sheet's calculated screening, from 6% at short range to 100% at long range. Spin–orbit coupling is only in the values that name it, which are single points with any moment along the normal. Each listed charge's lowest state in the main cell was tested by our DFT code's search for lower electronic states. A charged cell is corrected to a lone defect by our own form of the dielectric-slab correction (after Komsa and others, Phys. Rev. X 4, 031044), with r²SCAN+rVV10's static polarisabilities and the far atoms' potentials.", "lab_check_and_known_error": "This kind missed its lab check for levels, sites and ionisation energies, and passed it for the type of doping. The levels were measured by tunnelling in Mo and W dichalcogenides on substrates, while these sheets are free, and are themselves uncertain by 0.1 to 0.35 eV. With spin–orbit shifts added, HSE06's one-electron levels missed 21 measured depths by 0.30 eV on average (14% of the gap, against a mark of 10%), mostly by being shallower, and ordered 87% of clearly different pairs rightly. Its charge transition levels missed 12 by 0.29 eV (15%), the screened hybrid's by 0.27 (14%), and both ordered only 55% rightly. HSE06 had the measured type of doping in 24 of 26 cases, and the site, shape or spin in 10 of 14, some of them measured on thicker crystals, and two hosts' ionisation energies missed by 3% on average. Before doubtful measurements were set aside those were 25 of 29, 10 of 15 and, for three hosts, 6%. No formation energy was checked against a measurement. In r²SCAN+rVV10, and mostly in Mo and W dichalcogenides, a cell about twice as large moved formation energies and levels by 0.02 eV on average (under 1% of the mean energy or gap), though a shallow carrier's can move by 0.2. In that functional VASP repeated 49 formation energies to 0.02 eV on average (0.7% of their mean size), and 99 levels to under 0.01 eV (0.3% of the gap). In 59 cases from across this kind, a search with three times the starts found an HSE06 state that was over 0.1 eV lower (4% of a typical gap) at 10 of 195 charges, by up to 0.85 eV, though at none in a Mo or W dichalcogenide.", "definitions": "A defect counts as named while its guests stay near their sites and no other atom leaves its own by most of a bond. Other defects of the same atoms, such as swaps, weren't searched in full. Charge transition levels are thermodynamic, between the lowest shapes and spins found at each charge, and include the weakly screened energy of charging a sheet in vacuum. Of the band gaps, only the screened hybrid's and G₀W₀'s have that energy too, so a level just beyond another method's edge (a negative depth) can be inside a free sheet's gap. The screened hybrid's depths can be a few tenths of an eV too large, as its gap is mostly wider than G₀W₀'s and lacks spin–orbit coupling. A substrate or a dielectric would narrow the gap, and make donors and acceptors shallower. A carrier spreads over the cell if its mean weight on the outer half of the atoms is over 60% of that on all. A charge that is only such a carrier isn't counted, and a method that doesn't hold a charge has no value for its levels. A defect that is positive at mid-gap acts as a donor, and one that is negative as an acceptor, while a neutral one may still be a deep trap. There two charges are given where a level lies within 0.1 eV, and a neutral defect's spread carrier counts as given up. The screening length is 2π times the in-plane polarisability. One-electron levels are Kohn–Sham eigenvalues above that method's valence band, aligned by the far atoms with no charge correction. They're among the ten bands on either side of the last filled one, less those that spread over the cell. Without spin or spin–orbit coupling each holds two electrons. HSE06's solid reservoirs have r²SCAN+rVV10's cells, which are scaled to its own minimum unless they hold layers, chains or molecules. In a limit that is rich in one of the host's elements, the monolayer sets the other's, and no further compound is considered. A method in which the monolayer is unstable against its elements has no such limits. Heights count from the bent sheet, and nearest atoms are in Å from the defect's middle, with z along the normal. Moments are Hirshfeld's. A small v is a vacancy.", "notes": ["In HSE06 and r²SCAN+rVV10 neutral W_ad is metastable, since the same atoms are lower as another defect, which is described at the end. No barrier between them was calculated, and no other neutral value is of that form.", "W_ad(+1) has another spin within 0.05 eV in HSE06, so its spin is undecided.", "At the charge -2, r²SCAN+rVV10 didn't hold a further electron at the defect, though a run held it with the same atoms as another defect.", "In the screened hybrid the charge +2 is stable over less than 0.15 eV, which is within the method's error."], "host_values": {"lattice_constants_Å": {"HSE06": [3.15], "r²SCAN+rVV10": [3.172], "rev-vdW-DF2": [3.17]}, "bonds_in_HSE06_Å": {"Mo–S": [2.39]}, "band_gap_eV": {"HSE06": 2.22, "screened hybrid": 2.75, "r²SCAN+rVV10": 1.77, "rev-vdW-DF2": 1.73, "r²SCAN+rVV10 with spin–orbit coupling": 1.73, "G₀W₀ from r²SCAN, on HSE06's structure": 2.49}, "valence_band_from_the_vacuum_eV": {"HSE06": -6.38, "screened hybrid": -6.66, "r²SCAN+rVV10": -6.16, "rev-vdW-DF2": -6.16, "r²SCAN+rVV10 with spin–orbit coupling": -6.12}, "static_screening_length_in_r²SCAN+rVV10_Å": 42.2, "formation_energy_eV_per_formula_unit": {"HSE06": -2.92, "r²SCAN+rVV10": -2.78, "rev-vdW-DF2": -2.68}}, "formation_energy_when_neutral_eV": {"caution": "Some of these results are doubtful; see the notes after them.", "from bcc W": {"HSE06": 6.03, "r²SCAN+rVV10": 5.91, "rev-vdW-DF2": 5.66}, "notes_on_the_results": {"caution": ["At the charge 0 the same atoms were 2.1 eV lower as another defect, in HSE06, which isn't counted."]}}, "energy_released_as_the_free_neutral_atom_joins_the_sheet_eV": {"HSE06": 1.63, "r²SCAN+rVV10": 2.44, "rev-vdW-DF2": 3.07}, "charge_with_the_Fermi_level_at_mid_gap": {"HSE06": "0", "screened hybrid": "0", "r²SCAN+rVV10": "0", "rev-vdW-DF2": "0"}, "charges_stable_within_the_gap": {"HSE06": [1, 0, -1], "screened hybrid": [2, 1, 0, -1]}, "charge_transition_levels": [{"transition": "(+2/+1)", "caution": "Some of these results are doubtful; see the notes after them.", "from_the_vacuum_eV": {"HSE06": -6.66, "screened hybrid": -6.61, "r²SCAN+rVV10": -6.63, "rev-vdW-DF2": -6.6, "r²SCAN+rVV10 with spin–orbit coupling": -6.62}, "above_the_valence_band_eV": {"HSE06": -0.28, "screened hybrid": 0.05, "r²SCAN+rVV10": -0.47, "rev-vdW-DF2": -0.44, "r²SCAN+rVV10 with spin–orbit coupling": -0.5}, "below_the_conduction_band_eV": {"HSE06": 2.5, "screened hybrid": 2.7, "r²SCAN+rVV10": 2.23, "rev-vdW-DF2": 2.16, "r²SCAN+rVV10 with spin–orbit coupling": 2.23}, "notes_on_the_results": {"caution": ["At the charge +2 the same atoms were 1.4 eV lower as another defect, in HSE06, which isn't counted. At the charge +1 the same atoms were 1.6 eV lower as another defect, in HSE06, which isn't counted."]}}, {"transition": "(+1/0)", "caution": "Some of these results are doubtful; see the notes after them.", "from_the_vacuum_eV": {"HSE06": -5.6, "screened hybrid": -5.57, "r²SCAN+rVV10": -5.62, "rev-vdW-DF2": -5.68, "r²SCAN+rVV10 with spin–orbit coupling": -5.62}, "above_the_valence_band_eV": {"HSE06": 0.78, "screened hybrid": 1.09, "r²SCAN+rVV10": 0.54, "rev-vdW-DF2": 0.48, "r²SCAN+rVV10 with spin–orbit coupling": 0.51}, "below_the_conduction_band_eV": {"HSE06": 1.44, "screened hybrid": 1.66, "r²SCAN+rVV10": 1.22, "rev-vdW-DF2": 1.25, "r²SCAN+rVV10 with spin–orbit coupling": 1.22}, "notes_on_the_results": {"caution": ["At the charge +1 the same atoms were 1.6 eV lower as another defect, in HSE06, which isn't counted. At the charge 0 the same atoms were 2.1 eV lower as another defect, in HSE06, which isn't counted."]}}, {"transition": "(0/-1)", "caution": "Some of these results are doubtful; see the notes after them.", "from_the_vacuum_eV": {"HSE06": -4.39, "screened hybrid": -4.39, "r²SCAN+rVV10": -4.43, "rev-vdW-DF2": -4.46, "r²SCAN+rVV10 with spin–orbit coupling": -4.43}, "above_the_valence_band_eV": {"HSE06": 1.98, "screened hybrid": 2.27, "r²SCAN+rVV10": 1.73, "rev-vdW-DF2": 1.7, "r²SCAN+rVV10 with spin–orbit coupling": 1.7}, "below_the_conduction_band_eV": {"HSE06": 0.24, "screened hybrid": 0.49, "r²SCAN+rVV10": 0.04, "rev-vdW-DF2": 0.03, "r²SCAN+rVV10 with spin–orbit coupling": 0.03}, "notes_on_the_results": {"caution": ["At the charge 0 the same atoms were 2.1 eV lower as another defect, in HSE06, which isn't counted. At the charge -1 the same atoms were 1.9 eV lower as another defect, in r²SCAN+rVV10's rough search, which isn't counted."]}}], "agreement_of_the_methods": "HSE06, r²SCAN+rVV10 and rev-vdW-DF2 agree on the sign of the formation energy from the elements, and span 0.37 eV, or 6% of the largest. HSE06, screened hybrid, r²SCAN+rVV10 and rev-vdW-DF2 agree on its charge at mid-gap. From the vacuum, the 4 functionals' (+2/+1) levels span 0.06 eV, or 3% of HSE06's gap. From the vacuum, the 4 functionals' (+1/0) levels span 0.11 eV, or 5% of HSE06's gap. From the vacuum, the 4 functionals' (0/-1) levels span 0.07 eV, or 3% of HSE06's gap.", "states": [{"charge": 2, "method": "HSE06", "net_spin_μB": 0, "structure": "One W lies 0.18 Å beyond the sheet's outer plane of atoms, in a hollow, with 4 S at 2.26 (×2), 2.46 and 2.60 Å and 5 Mo at 2.33, 2.94 (×2) and 3.73 (×2) Å. Of the host's atoms, these have drawn apart: Mo–S from 2.39 to 3.52 Å (×2).", "Bader_charges_e": ["W +1.12"], "one_electron_levels_in_the_gap_eV": {"HSE06": ["1.13: empty, 38% on Mo, 34% on S, 28% on W", "1.33: empty, 41% on Mo, 31% on W, 28% on S", "1.53: empty, 52% on Mo, 32% on S, 16% on W", "2.03: empty, 65% on Mo, 32% on S", "2.12: empty, 68% on Mo, 28% on S", "2.21: empty, 63% on Mo, 31% on S, 6% on W"], "r²SCAN+rVV10 with spin–orbit coupling": ["0.64 (×2): empty", "0.86 (×2): empty", "1.08 (×2): empty", "1.49 (×2): empty", "1.58 (×2): empty", "1.68 (×2): empty", "1.71 (×2): empty"]}, "charge_correction_eV": 3.13, "nearest_atoms": ["W 0.00 0.00 1.73", "S 1.28 -1.82 2.09", "S -0.94 2.02 2.09", "Mo -0.74 -0.43 -0.43", "S -2.11 -1.22 1.43", "S 2.25 1.30 1.77", "Mo 0.74 2.37 0.16", "Mo 2.42 -0.54 0.16"]}, {"charge": 1, "method": "HSE06", "net_spin_μB": 1, "structure": "One W lies 0.14 Å beyond the sheet's outer plane of atoms, in a hollow, with 4 S at 2.28 (×2), 2.46 and 2.56 Å and 5 Mo at 2.32, 2.92 (×2) and 3.75 (×2) Å. Of the host's atoms, these have drawn apart: Mo–S from 2.39 to 3.52 Å (×2). The sheet bends by 0.2 Å across the cell.", "largest_moments_μB": ["W 0.44", "Mo 0.18", "Mo 0.17"], "Bader_charges_e": ["W +1.05"], "one_electron_levels_in_the_gap_eV": {"HSE06": ["0.09: up, filled, 62% on Mo, 34% on S", "0.45: up, filled, 39% on Mo, 35% on S, 26% on W", "1.61: up, empty, 42% on Mo, 31% on W, 27% on S", "1.79: up, empty, 52% on Mo, 33% on S, 15% on W", "2.14: up, empty, 68% on Mo, 29% on S", "0.10: down, filled, 62% on Mo, 34% on S", "1.50: down, empty, 43% on Mo, 32% on S, 26% on W", "1.76: down, empty, 49% on Mo, 28% on S, 23% on W", "1.91: down, empty, 49% on Mo, 33% on S, 19% on W", "2.16: down, empty, 69% on Mo, 27% on S"], "r²SCAN+rVV10 with spin–orbit coupling": ["0.09 (×2): filled", "0.46: filled", "0.95: empty", "1.13: empty", "1.22: empty", "1.33: empty", "1.39: empty", "1.62 (×2): empty"]}, "charge_correction_eV": 0.81, "nearest_atoms": ["W 0.00 0.00 1.71", "S -0.95 2.04 2.04", "S 1.29 -1.85 2.04", "Mo -0.77 -0.45 -0.44", "S -2.11 -1.22 1.41", "S 2.22 1.28 1.80", "Mo 0.70 2.41 0.21", "Mo 2.43 -0.60 0.21", "S -0.76 1.58 -1.54", "S 0.99 -1.45 -1.54"], "next_states_found": [{"higher_by_eV": {"HSE06": 0.04}, "net_spin_μB": 5, "structure": "One W lies 1.36 Å beyond the sheet's outer plane of atoms, in line with a site of Mo along the normal, with 3 S at 2.34 Å and 1 Mo at 2.86 Å."}, {"higher_by_eV": {"HSE06": 0.37}, "net_spin_μB": 3, "structure": "One W lies 1.13 Å beyond the sheet's outer plane of atoms, in line with a site of Mo along the normal, with 3 S at 2.22 and 2.34 (×2) Å and 1 Mo at 2.72 Å. Of the host's atoms, these have drawn apart: Mo–S from 2.39 to 3.06 Å."}]}, {"charge": 0, "method": "HSE06", "net_spin_μB": 0, "structure": "One W lies 0.03 Å beyond the sheet's outer plane of atoms, in a hollow, with 4 S at 2.29 (×2), 2.47 and 2.52 Å and 5 Mo at 2.32, 2.86 (×2) and 3.74 (×2) Å. Of the host's atoms, these have drawn apart: Mo–S from 2.39 to 3.55 Å (×2). The sheet bends by 0.2 Å across the cell.", "Bader_charges_e": ["W +0.99"], "one_electron_levels_in_the_gap_eV": {"HSE06": ["0.29: filled, 56% on Mo, 38% on S, 6% on W", "0.76: filled, 43% on Mo, 32% on S, 25% on W", "1.89: empty, 48% on Mo, 29% on S, 23% on W", "2.14: empty, 52% on Mo, 33% on S, 15% on W"], "r²SCAN+rVV10 with spin–orbit coupling": ["0.27 (×2): filled", "0.75 (×2): filled", "1.39 (×2): empty", "1.61 (×2): empty"]}, "nearest_atoms": ["W 0.00 0.00 1.59", "S 1.25 -1.87 2.00", "S -0.99 2.02 2.00", "Mo -0.84 -0.48 -0.52", "S -2.13 -1.23 1.36", "S 2.17 1.25 1.80", "Mo 2.44 -0.67 0.26", "Mo 0.64 2.44 0.26", "S 0.98 -1.48 -1.53", "S -0.80 1.59 -1.53"], "next_states_found": [{"higher_by_eV": {"HSE06": 0.14}, "net_spin_μB": 2, "structure": "One W lies 0.17 Å beyond the sheet's outer plane of atoms, in a hollow, with 4 S at 2.26 (×2), 2.47 and 2.62 Å and 5 Mo at 2.32, 3.00 (×2) and 3.74 (×2) Å. Of the host's atoms, these have drawn apart: Mo–S from 2.39 to 3.52 Å (×2)."}]}, {"charge": -1, "method": "HSE06", "net_spin_μB": 1, "structure": "One W lies 1.52 Å from the sheet's middle plane, in a hollow, with 4 S at 2.29 (×2), 2.51 and 2.53 Å and 5 Mo at 2.29, 2.87 (×2) and 3.70 (×2) Å. Of the host's atoms, these have drawn apart: Mo–S from 2.39 to 3.57 Å (×2). The sheet bends by 0.2 Å across the cell.", "largest_moments_μB": ["W 0.35", "Mo 0.18", "Mo 0.18", "Mo 0.13"], "Bader_charges_e": ["W +0.97"], "one_electron_levels_in_the_gap_eV": {"HSE06": ["0.18: up, filled, 69% on Mo, 27% on S", "0.40: up, filled, 52% on Mo, 39% on S, 9% on W", "0.84: up, filled, 47% on Mo, 32% on S, 21% on W", "1.31: up, filled, 47% on Mo, 29% on S, 24% on W", "0.20: down, filled, 68% on Mo, 27% on S", "0.52: down, filled, 48% on Mo, 41% on S, 11% on W", "0.96: down, filled, 44% on Mo, 32% on S, 24% on W", "2.16: down, empty, 54% on Mo, 31% on S, 15% on W"], "r²SCAN+rVV10 with spin–orbit coupling": ["0.17 (×2): filled", "0.39: filled", "0.49: filled", "0.84: filled", "0.92: filled", "1.26: filled", "1.63: empty"]}, "charge_correction_eV": 0.74, "nearest_atoms": ["W 0.00 0.00 1.53", "S 1.25 -1.85 2.01", "S -0.98 2.01 2.01", "Mo -0.90 -0.52 -0.51", "S -2.17 -1.25 1.36", "S 2.18 1.26 1.76", "Mo 0.66 2.48 0.25", "Mo 2.48 -0.67 0.25", "S 0.97 -1.46 -1.52", "S -0.78 1.57 -1.52"]}], "lowest_neutral_shapes_of_the_search": [{"method": "r²SCAN+rVV10, roughly, in the small cell", "above_the_lowest_eV": 0.0, "net_spin_μB": 0, "structure": "One W lies 0.02 Å beyond the sheet's outer plane of atoms, in a hollow, with 4 S at 2.28 (×2), 2.46 and 2.55 Å and 5 Mo at 2.33, 2.87 (×2) and 3.73 (×2) Å. Of the host's atoms, these have drawn apart: Mo–S from 2.40 to 3.57 Å (×2)."}, {"method": "r²SCAN+rVV10, roughly, in the small cell", "above_the_lowest_eV": 0.19, "net_spin_μB": 2, "structure": "One W lies 0.17 Å beyond the sheet's outer plane of atoms, in a hollow, with 4 S at 2.26 (×2), 2.45 and 2.68 Å and 5 Mo at 2.33, 3.02 (×2) and 3.73 (×2) Å. Of the host's atoms, these have drawn apart: Mo–S from 2.40 to 3.55 Å (×2)."}, {"method": "r²SCAN+rVV10, roughly, in the small cell", "above_the_lowest_eV": 0.44, "net_spin_μB": 6, "structure": "One W lies 1.44 Å beyond the sheet's outer plane of atoms, in line with a site of Mo along the normal, with 3 S at 2.36 Å and 1 Mo at 2.98 Å."}, {"method": "r²SCAN+rVV10, roughly, in the small cell", "above_the_lowest_eV": 0.45, "net_spin_μB": 0, "structure": "One W lies 0.34 Å beyond the sheet's outer plane of atoms, in a hollow, with 3 S at 2.23 (×2) and 2.33 Å and 5 Mo at 2.31, 3.47 (×2) and 3.69 (×2) Å. Of the host's atoms, these have drawn apart: Mo–S from 2.40 to 3.44 Å (×2)."}], "the_same_neutral_atoms_as_another_defect": {"lower_by_eV": {"HSE06": 2.08, "r²SCAN+rVV10": 1.98}, "method": "HSE06", "net_spin_μB": 0, "structure": "One S lies 2.15 Å outwards and 0.33 Å sideways from a site of S, with 1 W at 2.13 Å. From it, that site's other neighbours are 3 Mo at 3.89 and 4.36 (×2) Å. One W lies 0.32 Å outwards and 0.74 Å sideways from a site of S, with 3 S at 2.13 and 2.45 (×2) Å and 4 Mo at 2.60 (×2), 3.03 and 3.42 Å."}, "run_times": ["r²SCAN+rVV10 single point in our DFT code (48 atoms): 16 s on 4 vCPUs (AMD EPYC).", "r²SCAN+rVV10 rough relaxations of the search, up to eight in turn, in our DFT code, 28 runs (49 atoms): 94 to 6,406 s each on 4 vCPUs (AMD EPYC, Intel Xeon).", "relaxations with a learned potential, and not DFT (49 atoms): 6 s on one shared H100.", "relaxations with the learned potential PET-MAD, and not DFT (49 atoms): 182 s on 16 vCPUs (AMD EPYC).", "r²SCAN+rVV10 single point in our DFT code, 6 runs (108 to 109 atoms): 25 to 86 s each on 16 vCPUs (AMD EPYC, Intel Xeon).", "r²SCAN+rVV10 relaxation in our DFT code, 18 runs (109 atoms): 41 to 315 s each on 16 vCPUs (AMD EPYC, Intel Xeon).", "HSE06 single point in our DFT code (108 atoms): 13 s on one H200.", "HSE06 relaxation in our DFT code (109 atoms): 17 s on one H100.", "HSE06 relaxation in our DFT code, 11 runs (109 atoms): 11 to 43 s each on one H200.", "r²SCAN+rVV10 search for a lower electronic state in our DFT code, 5 runs (109 atoms): 157 to 775 s each on 16 vCPUs (AMD EPYC, Intel Xeon).", "HSE06 search for a lower electronic state in our DFT code, 4 runs (109 atoms): 28 to 49 s each on one H200.", "HSE06 relaxation in our DFT code, 2 runs (109 atoms): 135 to 779 s each on 16 vCPUs (AMD EPYC, Intel Xeon).", "HSE06 search for a lower electronic state in our DFT code, 2 runs (109 atoms): 746 to 771 s each on 32 vCPUs (AMD EPYC, Intel Xeon).", "screened hybrid single point in our DFT code (108 atoms): 22 s on one H200.", "screened hybrid single point with a search for a lower electronic state in our DFT code (109 atoms): 1,175 s on 32 vCPUs (Intel Xeon).", "rev-vdW-DF2 single point in our DFT code (108 atoms): 21 s on 16 vCPUs (AMD EPYC).", "rev-vdW-DF2 relaxation with a search for a lower electronic state in our DFT code, 4 runs (109 atoms): 51 to 236 s each on 16 vCPUs (AMD EPYC, Intel Xeon).", "r²SCAN+rVV10 spin–orbit single point in our DFT code (108 atoms): 10 s on one H200.", "r²SCAN+rVV10 spin–orbit single point with a search for a lower electronic state in our DFT code (109 atoms): 184 s on 32 vCPUs (AMD EPYC).", "screened hybrid single point with a search for a lower electronic state in our DFT code, 3 runs (109 atoms): 38 to 78 s each on one H200.", "r²SCAN+rVV10 spin–orbit single point with a search for a lower electronic state in our DFT code, 3 runs (109 atoms): 14 to 28 s each on one H200."]}